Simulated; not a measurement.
{"formula": "KInSnCl4", "space_group": "I4mm", "property": "effective masses", "method": {"name": "r²SCAN+rVV10 without spin–orbit coupling or phonons, as the bare bands' conductivity masses, averaged over each edge's carriers at 300 K", "program": "The DFT code and BoltzTraP2 26.3.1", "known_error": "In our tests against HSE06 with spin–orbit coupling, r²SCAN's mean masses were 8% off for the electrons of 12 semiconductors and 13% off for the holes of nine, which were mostly too light."}, "notes": ["A carrier's mass is the harmonic mean over directions.", "The distance to the next band is the least at one k-point, among the states within 0.1 eV of the edge.", "Spin–orbit coupling on its heavy atoms can change the masses markedly.", "Values are capped at 50 mₑ. A heavier mass is only rough, and the interpolation's noise can make it far too light.", "Coordinates of k are in the reciprocal axes of the conventional cell.", "The remaining notes are on the crystal's structure and ground state.", "The gap of a halide in r²SCAN+rVV10 is typically 25 to 35% too narrow, by our tests.", "With spin–orbit coupling a gap in r²SCAN+rVV10 is usually too narrow, so it needn't be nearer the real one than the gap without."], "structure": {"cell": {"a": 5.457, "c": 15.721}, "sites": [["K", "2a", 0, 0, 0], ["In", "2a", 0, 0, 0.2784], ["Sn", "2a", 0, 0, 0.6346], ["Cl", "2a", 0, 0, 0.4463], ["Cl", "2a", 0, 0, 0.8055], ["Cl", "4b", 0, 0.5, 0.1163]], "relaxed_in": "r²SCAN+rVV10", "starting_structure": "a calculated one from the Alexandria database"}, "values": {"electron_mass_mₑ": 0.47, "electron_masses_by_direction_mₑ": {"in the ab plane": 0.32, "along c": 18}, "electron_density_of_states_mass_mₑ": 1.5, "effective_density_of_conduction_states_at_300_K_per_cm3": 4.8e+19, "conduction_bottom_at": "zone-boundary point k = (0.5, 0.5, 0)", "distance_to_the_next_conduction_band_eV": 0.0, "hole_mass_mₑ": 0.25, "hole_masses_by_direction_mₑ": {"in the ab plane": 0.17, "along c": "over 50"}, "hole_density_of_states_mass_mₑ": 0.88, "effective_density_of_valence_states_at_300_K_per_cm3": 2.1e+19, "valence_top_at": "zone-boundary point k = (0.5, 0.5, 0.5)", "distance_to_the_next_valence_band_eV": 2.2}, "ground_state": {"method": "r²SCAN+rVV10", "program": "dft", "energy_above_hull_meV_per_atom": 145, "magnetic_order": "none"}, "notes_on_the_results": {"notes": ["The valence band comes within 0.02 eV of its top at the zone-boundary point k = (0.5, 0.5, 0) too.", "Holes, whose edge lies at the zone-boundary point k = (0.5, 0.5, 0.5): 0.17 mₑ in the ab plane and 580 along c, with a harmonic mean of 0.25. Their band comes within 0.02 eV of that edge at the zone-boundary point k = (0.5, 0.5, 0), where the gap counts as direct. Their density-of-states mass, with all bands and valleys, is 0.88 mₑ. At the edge's own wavevector, the next band lies 2.31 eV lower. Among the states within 0.1 eV of the edge, that vertical distance falls to about 2.20 eV."]}, "run_times": {"this_property": ["r²SCAN+rVV10 single point with band energies (7 atoms, 36 k-points, bands at 30 k-points): 17 s on 4 vCPUs (Intel Xeon).", "r²SCAN+rVV10 single point with band energies, 5 runs (7 atoms, 36 k-points): from 8 s (bands at 151 k-points) to 22 s (bands at 320 k-points) on 16 vCPUs (Intel Xeon), summing to 68 s.", "BoltzTraP2, band interpolation and Boltzmann transport (7 atoms, 3 bands, 658 irreducible k-points): 12 s on 4 vCPUs (AMD EPYC).", "Together these used 20 vCPU-minutes."]}}